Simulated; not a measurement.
{"material": "amorphous SiO₂/largely crystalline HfO₂ with an oxide layer of 50% Mo and 50% Ta", "family": "dipole layers between amorphous silica and largely crystalline hafnia", "design": {"dopant": "Mo", "codopant": "Ta", "share": 50}, "added_cations_1e14_per_cm2": {"Mo": 3.63, "Ta": 3.63}, "method": "Learned potentials made this structure. NEP89 quenched the two films, and PET-MAD relaxed them, and then, with every mass set to 25 u, melted the middle of the stack at 5000 K, held it at 3200 K for 4.5 ps, cooled it to 1400 K in 9 ps and then to 100 K, and relaxed it. r²SCAN at 500 eV (PAW, Γ point, dipole correction) then relaxed it for up to 12 steps, towards 0.12 eV/Å. Atoms tagged 0 stayed where the potentials put them, and those tagged 2 moved as one body. The undoped stacks' and crystalline oxides' values were calculated beforehand in the DFT code, with the same PAW files. A threshold shift is the vacuum step of a blank, which is the same stack with a layer of HfO₂, less this stack's.", "check_against_measurements": "This method missed its check: for six elements, differences between mean shifts were 0.32 V off, where 0.25 was allowed and predicting no change gives 0.44. That supports a large change's direction, and not its size. The other quantities are unchecked. No measured shift was compared for Mo.", "limits": "There is no silicon channel, gate metal or fixed charge, and the layer was put at the interface by hand. The potentials have no explicit long-range electrostatics. PET-MAD's energies favour large dipoles more than r²SCAN's do, so it probably exaggerates differences between layers. The slab's free faces can set its gap. The melt's height is fixed by an assumed volume for each oxide, which the added thickness mostly repeats.", "note": "This is one small glass. Its step scatters from glass to glass by 0.6 to 1.2 V, depending on the layer, so only the mean of many is a prediction. A state's shares are as the DFT code divides it among the atoms, and another division would give other shares.", "zero_of_the_shifts": "The blank only adds HfO₂ to HfO₂, which should shift nothing, yet its vacuum step lies 0.26 ± 0.05 V from that of the stack with no layer, for an unknown cause. So the zero of these shifts is unsure by about that much, and those from the blank were mostly more negative than the measured ones.", "threshold_shift_of_all_cells_V": {"mean": -0.344, "standard_error": 0.074, "cells": 125, "mean_from_the_stack_with_no_layer": -0.078}, "r2SCAN": {"vacuum_step_hafnia_less_silica_eV": -1.844, "slab_gap_eV": 2.492, "highest_filled_state_shares": {"Si": 0.0, "O": 0.95, "Hf": 0.04, "Ta": 0.0, "Mo": 0.01}, "lowest_empty_state_shares": {"Si": 0.01, "O": 0.39, "Hf": 0.02, "Ta": 0.05, "Mo": 0.54}, "threshold_shift_V": -0.131, "largest_force_left_eV_per_angstrom": 0.107, "dopants": {"Mo": {"effective_coordination_number": 4.23, "oxygen_bond_angstrom": 1.799, "share_of_its_oxygens_on_Si": 0.11, "share_of_its_oxygens_on_Hf": 0.44}, "Ta": {"effective_coordination_number": 5.44, "oxygen_bond_angstrom": 1.957, "share_of_its_oxygens_on_Si": 0.21, "share_of_its_oxygens_on_Hf": 0.37}}, "Si_O_Si_bridges": 44, "oxygens_on_one_Si": 8, "O_O_bonds": 0}, "structure_from_the_learned_potentials": {"cell_angstrom": [10.5, 10.5, 30.0], "elements": "Si Si O O O Si O Si Si O O Si O O Si O O O O O O Si O O Si Si Si Si O O O Si O O O O Si O Si O O O O O Si O O O Si O O Si O Si O O Si O O O Si O Si O O O O O Si O Si O O O O Hf O Hf O Hf O O Hf O Hf Hf O O Hf O O O Hf O Hf O Hf O O O Hf O Hf O Hf Hf O Hf O O O O O O O O O O O O Hf O O O O Hf Hf O O Hf O O O Hf Hf Hf O Hf O O Hf O O O Ta O O Mo Ta O O O O O O O O O O O Mo O O Ta O O O O O Mo Mo O Ta O", "tags": "011011000100011110110110101111011001110111111100100100111010000011000100212111112222122221121212211111221112212111212121221212121222212221112211111111111111111111111111111111", "positions_angstrom": [[5.265, 9.789, 6.106], [7.537, 5.773, 9.179], [0.303, 7.329, 15.328], [4.364, 3.748, 6.511], [8.606, 5.249, 10.298], [1.565, 4.757, 13.31], [2.082, 4.79, 7.162], [4.171, 7.804, 8.12], [0.012, 1.104, 6.833], [3.34, 9.881, 11.872], [4.382, 6.175, 7.839], [0.307, 8.926, 5.842], [2.952, 1.602, 7.316], [7.358, 5.447, 15.681], [8.944, 8.888, 11.144], [5.183, 10.211, 18.486], [9.974, 9.863, 14.138], [5.263, 8.869, 7.484], [9.152, 2.085, 12.313], [8.518, 10.46, 11.048], [6.665, 4.502, 8.632], [3.683, 8.396, 11.263], [1.816, 2.938, 9.036], [0.81, 10.486, 5.945], [0.196, 2.537, 12.172], [8.231, 9.89, 6.079], [0.839, 7.121, 11.677], [6.486, 7.136, 11.677], [2.754, 4.507, 12.205], [1.189, 1.274, 11.82], [0.596, 0.721, 8.331], [4.842, 7.622, 16.117], [2.008, 5.217, 14.802], [3.448, 6.298, 5.47], [4.139, 8.991, 5.18], [7.721, 8.153, 11.91], [2.72, 0.814, 11.432], [7.192, 2.331, 10.399], [2.056, 1.378, 8.649], [0.532, 6.295, 10.313], [9.157, 8.328, 9.651], [9.746, 1.746, 20.845], [6.533, 6.688, 10.098], [1.626, 7.098, 17.655], [10.183, 4.928, 10.146], [3.682, 2.003, 11.939], [1.498, 8.148, 5.051], [10.365, 4.466, 8.638], [7.895, 1.38, 11.564], [6.758, 9.815, 5.42], [2.825, 8.132, 7.261], [6.077, 3.258, 9.577], [8.307, 6.558, 7.931], [2.994, 7.885, 5.654], [3.917, 8.214, 9.661], [2.802, 0.615, 9.819], [4.075, 3.574, 11.961], [8.932, 0.849, 6.47], [0.619, 5.989, 12.821], [9.318, 9.075, 5.153], [3.603, 5.219, 6.731], [0.397, 2.699, 6.723], [4.455, 2.186, 7.118], [5.073, 0.924, 6.281], [4.977, 3.87, 10.631], [0.158, 3.701, 11.053], [5.297, 2.321, 8.517], [10.45, 8.149, 7.26], [1.056, 3.74, 7.832], [5.054, 7.858, 11.945], [9.045, 8.014, 8.09], [8.076, 9.159, 7.512], [2.156, 5.629, 24.889], [2.141, 9.666, 21.219], [9.151, 5.629, 24.886], [7.352, 8.406, 20.625], [3.591, 8.638, 16.097], [4.141, 6.416, 20.933], [0.24, 8.367, 19.99], [7.733, 1.316, 20.936], [9.144, 2.819, 24.945], [2.15, 0.378, 24.895], [0.402, 1.67, 24.523], [0.406, 0.417, 22.94], [0.294, 10.371, 20.663], [9.158, 9.508, 23.426], [9.156, 0.38, 24.897], [0.402, 3.143, 23.137], [3.903, 6.918, 24.522], [4.774, 0.706, 14.834], [8.672, 6.963, 21.113], [5.653, 8.068, 24.949], [7.45, 5.171, 20.711], [5.649, 0.378, 24.882], [2.125, 8.186, 19.25], [7.411, 0.411, 22.939], [2.154, 4.256, 23.418], [9.303, 4.441, 21.385], [10.005, 4.991, 16.705], [2.14, 6.857, 20.937], [3.985, 10.452, 16.883], [5.85, 9.658, 21.304], [9.149, 4.254, 23.42], [7.389, 5.665, 22.94], [0.115, 6.526, 20.972], [3.942, 3.137, 20.512], [2.161, 3.95, 21.331], [5.646, 4.258, 23.422], [2.156, 2.821, 24.946], [7.488, 8.558, 18.76], [2.153, 8.071, 24.948], [0.92, 2.785, 18.623], [6.213, 4.319, 17.956], [5.504, 1.678, 20.381], [7.408, 8.389, 23.137], [7.565, 0.782, 19.034], [5.648, 5.626, 24.9], [8.885, 9.819, 21.269], [3.891, 0.409, 22.934], [4.025, 8.184, 19.974], [5.654, 9.5, 23.419], [5.646, 2.819, 24.946], [2.76, 9.97, 18.559], [3.904, 8.385, 23.129], [6.794, 3.09, 14.774], [3.898, 1.669, 24.516], [0.42, 3.454, 20.434], [3.9, 3.133, 23.121], [5.508, 4.386, 21.357], [7.402, 6.918, 24.524], [0.406, 8.389, 23.127], [0.408, 5.666, 22.935], [7.396, 3.139, 23.127], [7.164, 9.921, 17.412], [0.406, 6.922, 24.518], [2.155, 9.507, 23.42], [3.908, 5.662, 22.938], [4.1, 10.366, 20.26], [7.562, 0.328, 15.3], [0.184, 0.269, 18.721], [7.399, 1.672, 24.518], [9.158, 8.069, 24.949], [0.375, 5.231, 19.583], [2.705, 1.527, 16.804], [6.37, 2.394, 18.468], [9.031, 9.261, 16.736], [1.233, 9.987, 16.318], [6.394, 1.353, 14.549], [8.145, 4.695, 17.255], [5.973, 1.334, 16.909], [8.172, 5.607, 18.855], [4.69, 4.344, 15.873], [8.121, 2.872, 17.522], [3.861, 5.095, 19.505], [7.469, 3.151, 20.089], [4.586, 6.507, 17.349], [10.355, 8.413, 11.842], [2.446, 4.646, 17.256], [6.134, 6.793, 20.741], [6.652, 5.929, 12.781], [1.005, 1.373, 17.472], [6.745, 1.135, 12.717], [2.392, 7.535, 11.697], [1.078, 5.89, 16.348], [0.756, 3.345, 13.471], [4.374, 2.921, 18.469], [4.967, 3.893, 13.252], [10.416, 1.806, 16.27], [5.03, 6.655, 14.811], [4.196, 4.68, 17.529], [10.379, 9.125, 15.6], [6.068, 8.644, 16.34], [5.995, 5.064, 14.36], [2.857, 1.514, 20.402]]}, "structure_after_r2SCAN": {"cell_angstrom": [10.5, 10.5, 30.0], "elements": "Si Si O O O Si O Si Si O O Si O O Si O O O O O O Si O O Si Si Si Si O O O Si O O O O Si O Si O O O O O Si O O O Si O O Si O Si O O Si O O O Si O Si O O O O O Si O Si O O O O Hf O Hf O Hf O O Hf O Hf Hf O O Hf O O O Hf O Hf O Hf O O O Hf O Hf O Hf Hf O Hf O O O O O O O O O O O O Hf O O O O Hf Hf O O Hf O O O Hf Hf Hf O Hf O O Hf O O O Ta O O Mo Ta O O O O O O O O O O O Mo O O Ta O O O O O Mo Mo O Ta O", "tags": "011011000100011110110110101111011001110111111100100100111010000011000100212111112222122221121212211111221112212111212121221212121222212221112211111111111111111111111111111111", "positions_angstrom": [[5.265, 9.789, 6.106], [7.548, 5.768, 9.169], [0.89, 7.512, 15.254], [4.364, 3.748, 6.511], [8.62, 5.249, 10.291], [1.721, 4.762, 13.292], [2.082, 4.79, 7.162], [4.171, 7.804, 8.12], [0.012, 1.104, 6.833], [3.411, 9.903, 11.858], [4.382, 6.175, 7.839], [0.307, 8.926, 5.842], [2.952, 1.602, 7.316], [7.735, 5.472, 15.555], [9.002, 8.906, 11.12], [5.71, 10.389, 18.429], [10.604, 10.047, 14.061], [5.263, 8.869, 7.484], [9.255, 2.114, 12.279], [8.666, 10.496, 10.982], [6.665, 4.502, 8.632], [3.722, 8.409, 11.26], [1.812, 2.935, 9.032], [0.81, 10.486, 5.945], [0.3, 2.581, 12.166], [8.231, 9.89, 6.079], [0.882, 7.12, 11.699], [6.536, 7.181, 11.624], [2.882, 4.496, 12.169], [1.297, 1.334, 11.799], [0.596, 0.721, 8.331], [5.323, 7.707, 16.103], [2.31, 5.214, 14.737], [3.448, 6.298, 5.47], [4.139, 8.991, 5.18], [7.715, 8.261, 11.856], [2.82, 0.851, 11.425], [7.299, 2.321, 10.318], [2.056, 1.378, 8.649], [0.553, 6.307, 10.334], [9.209, 8.317, 9.643], [10.316, 1.872, 20.781], [6.566, 6.733, 10.05], [2.132, 7.229, 17.607], [10.202, 4.947, 10.143], [3.813, 2.001, 11.967], [1.498, 8.148, 5.051], [10.365, 4.466, 8.638], [8.027, 1.405, 11.486], [6.758, 9.815, 5.42], [2.825, 8.132, 7.261], [6.13, 3.236, 9.556], [8.307, 6.558, 7.931], [2.994, 7.885, 5.654], [3.931, 8.224, 9.657], [2.858, 0.654, 9.81], [4.218, 3.573, 11.999], [8.932, 0.849, 6.47], [0.74, 5.986, 12.854], [9.318, 9.075, 5.153], [3.603, 5.219, 6.731], [0.397, 2.699, 6.723], [4.455, 2.186, 7.118], [5.073, 0.924, 6.281], [5.092, 3.85, 10.655], [0.225, 3.756, 11.064], [5.297, 2.321, 8.517], [10.45, 8.149, 7.26], [1.056, 3.74, 7.832], [5.084, 7.837, 11.934], [9.045, 8.014, 8.09], [8.076, 9.159, 7.512], [2.745, 5.762, 24.823], [2.727, 9.784, 21.18], [9.741, 5.762, 24.82], [7.936, 8.523, 20.549], [4.074, 8.721, 16.138], [4.718, 6.555, 20.874], [0.829, 8.506, 19.923], [8.298, 1.428, 20.84], [9.734, 2.953, 24.879], [2.74, 0.511, 24.829], [0.992, 1.804, 24.457], [0.996, 0.55, 22.873], [0.878, 10.496, 20.586], [9.747, 9.641, 23.36], [9.746, 0.513, 24.831], [0.991, 3.276, 23.071], [4.493, 7.052, 24.455], [5.145, 0.738, 14.851], [9.25, 7.089, 21.018], [6.242, 8.202, 24.882], [8.021, 5.282, 20.624], [6.238, 0.511, 24.816], [2.708, 8.305, 19.169], [8.001, 0.545, 22.873], [2.744, 4.389, 23.352], [9.854, 4.564, 21.326], [10.424, 5.22, 16.63], [2.724, 7.0, 20.869], [4.475, 10.568, 16.845], [6.452, 9.806, 21.234], [9.738, 4.387, 23.353], [7.979, 5.798, 22.873], [0.696, 6.671, 20.91], [4.508, 3.26, 20.482], [2.737, 4.091, 21.278], [6.236, 4.392, 23.356], [2.745, 2.954, 24.88], [8.039, 8.68, 18.678], [2.743, 8.204, 24.881], [1.524, 2.892, 18.626], [6.682, 4.413, 17.905], [6.083, 1.814, 20.324], [7.997, 8.522, 23.07], [8.115, 0.892, 18.939], [6.238, 5.76, 24.834], [9.467, 9.945, 21.196], [4.481, 0.543, 22.868], [4.615, 8.313, 19.885], [6.244, 9.633, 23.352], [6.235, 2.952, 24.88], [3.263, 10.13, 18.554], [4.494, 8.518, 23.062], [7.134, 3.15, 14.594], [4.488, 1.802, 24.449], [0.983, 3.584, 20.396], [4.49, 3.266, 23.054], [6.09, 4.509, 21.289], [7.992, 7.051, 24.457], [0.996, 8.522, 23.06], [0.997, 5.799, 22.868], [7.985, 3.272, 23.061], [7.698, 10.019, 17.326], [0.996, 7.056, 24.451], [2.744, 9.64, 23.354], [4.497, 5.795, 22.871], [4.665, 10.49, 20.227], [7.995, 0.397, 15.138], [0.682, 0.405, 18.654], [7.988, 1.806, 24.451], [9.748, 8.202, 24.883], [0.922, 5.356, 19.536], [3.24, 1.673, 16.777], [6.88, 2.49, 18.394], [9.553, 9.408, 16.61], [1.785, 10.146, 16.303], [6.745, 1.397, 14.488], [8.575, 4.831, 17.149], [6.496, 1.467, 16.806], [8.635, 5.745, 18.76], [5.105, 4.414, 15.846], [8.604, 3.014, 17.399], [4.405, 5.215, 19.467], [8.046, 3.262, 19.984], [5.099, 6.586, 17.33], [10.36, 8.381, 11.874], [2.905, 4.801, 17.233], [6.707, 6.929, 20.694], [6.82, 5.946, 12.661], [1.545, 1.511, 17.438], [6.891, 1.141, 12.641], [2.42, 7.572, 11.695], [1.547, 6.015, 16.307], [0.876, 3.372, 13.469], [4.871, 3.017, 18.43], [5.121, 3.941, 13.27], [10.961, 2.001, 16.256], [5.44, 6.74, 14.795], [4.66, 4.772, 17.51], [10.951, 9.292, 15.526], [6.563, 8.722, 16.315], [6.299, 5.089, 14.289], [3.434, 1.638, 20.398]]}, "run_times": ["melt and quench of 2 cells with the learned potential PET-MAD, 64 runs (174 atoms): 3,138 to 5,772 s each on 4 vCPUs (AMD EPYC, Intel Xeon).", "r²SCAN relaxation, 128 runs (174 atoms): 139 to 947 s each on 16 vCPUs (AMD EPYC, Intel Xeon).", "HSE06 single point, 4 runs (174 atoms): 534 to 1,585 s each on 16 vCPUs (AMD EPYC, Intel Xeon)."]}